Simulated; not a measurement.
{"formula": "In5I6", "space_group": "C2/m", "property": "plasma frequency and Fermi velocity", "method": {"name": "r²SCAN+rVV10", "program": "The DFT code and BoltzTraP2 26.3.1", "known_error": "In our tests on 28 metals, its plasma frequencies missed the measured ones by 13% in the median and were mostly too high, most of all in the magnets Fe and FeSn, at 1.7 and 2.6 times the measured."}, "notes": ["BoltzTraP2 interpolated the bands from 1098 irreducible k-points. The sums over the Fermi surface are at 300 K, without spin–orbit coupling. The plasma frequency is Drude's, unscreened. All electrons are taken to have one mean free path λ, which isn't calculated. Correlations that make electrons heavier are left out."], "structure": {"cell": {"a": 8.104, "b": 14.097, "c": 8.107, "beta": 108.52}, "sites": [["In", "2a", 0, 0, 0], ["In", "4g", 0, 0.3403, 0], ["In", "4h", 0, 0.1657, 0.5], ["I", "4i", 0.2537, 0, 0.7326], ["I", "8j", 0.2518, 0.1678, 0.2531]], "relaxed_in": "r²SCAN+rVV10", "starting_structure": "a calculated one from the Alexandria database"}, "values": {"plasma_frequency_eV": 2.01, "rms_fermi_velocity_1e5_m_per_s": 4.19, "resistivity_times_mean_free_path_1e-16_ohm_m2": 53.3, "lowest_plasma_frequency_eV": 1.29, "highest_plasma_frequency_eV": 2.47, "resistivity_times_mean_free_path_along_best_axis_1e-16_ohm_m2": 37.5, "resistivity_times_mean_free_path_along_worst_axis_1e-16_ohm_m2": 116}, "ground_state": {"method": "r²SCAN+rVV10", "program": "dft", "energy_above_hull_meV_per_atom": 79, "magnetic_order": "none"}, "notes_on_the_results": {"notes": ["The plasma frequency is 2.47 eV at 3° from [10−1], 2.09 at 3° from [101] and 1.29 along b, with a root mean square of 2.01. On their own k-mesh, these sums have 0.35 states per eV and atom at the Fermi level.", "The resistivity times λ is 37.5 × 10⁻¹⁶ Ω m² at 4° from [10−1], 47.7 at 4° from [101] and 116 along b, with a harmonic mean of 53.3."]}, "run_times": {"this_property": ["r²SCAN+rVV10 single point with band energies, 7 runs (11 atoms, 5×5×5 k-mesh): from 8 s (bands at 63 k-points) to 66 s (bands at 1,098 k-points) on 16 vCPUs, summing to 3.6 min.", "BoltzTraP2, band interpolation and Boltzmann transport, 4 runs (11 atoms, 3 bands): from 2 s (150 irreducible k-points) to 6 s (1,098 irreducible k-points) on 4 vCPUs (AMD EPYC), summing to 15 s.", "Together these used 59 vCPU-minutes."]}}